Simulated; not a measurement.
{"property": "core-level binding energies and their shifts (XPS)", "surface": "bare Cu(111)", "species": "BCl3 (boron trichloride), adsorbed whole. 3 of its Cl are each bonded to 1 Cu of the surface; its B is bonded to 3 Cu of the surface.", "structure_from": "r²SCAN+rVV10 in our DFT code relaxed it, after a search with a learned potential. It's the lowest structure found in which the adsorbate stays whole, and its reactions, which may lead lower, weren't searched for. In that functional it lies at -0.73 eV from the clean slab and the free adsorbate.", "series": ["Core levels after adsorption of chlorinating gases on bare Cu(111), changing the gas", "Core levels after adsorption of compounds of B on bare Cu(111), changing the ligands", "Core levels after adsorption of the compounds MCl3 on bare Cu(111), changing the central atom M", "Core levels after adsorption of BCl3 on the close-packed faces of bare metals, changing the metal", "Core levels after adsorption of BCl3 on bare Cu, changing the face", "Core levels after adsorption of BCl3 on the metals, nitrides and oxides that meet in selective deposition, changing the surface"], "slab": "The slab was cut from the bulk crystal, with 4 atomic layers. The lowest 2 are held at the bulk's places. Here its cell has 64 Cu, B and 3 Cl in all, on 0.88 nm², which makes 1.14 of the added species per nm².", "definition": "A binding energy is the energy that takes one electron out of that atom's core shell, with the other electrons relaxed and the nuclei held, as in the main line of an X-ray photoelectron spectrum (XPS). It counts from the Fermi level. For a shift from a gas, the clean face's work function is added. A shift is this line less the other, so that a positive one is a higher binding energy. Its initial-state part is the change in the depth of the shell's Kohn–Sham level without a hole, and its final-state part is the rest, which is negative where the hole is better screened. Satellites, multiplets and vibrations are left out.", "method": "Plane-wave PAW DFT in VASP 6.6.1, in r²SCAN, RPBE and PBEsol, all on that one structure, with a cutoff of 450 eV, real-space projectors, Gaussian smearing of 0.15 eV, a shifted 4×4 mesh, and the Coulomb kernel cut off across the vacuum. The PAW files are Cu, B and Cl_GW. Each energy is the difference of two self-consistent total energies, with and without the hole (ΔSCF). The hole is spherical and has no spin, and the rest of the core is frozen. The runs have no spin. The electron goes to the Fermi level. Our own classical correction, for a charge and its mirror image with the calculated dipole, takes out the repulsion of the hole's periodic images. Charges are Bader's, from critic2, and count the hole's own. They're only a rough guide to a shift, since a hole makes its atom's basin swell, and the border between two atoms of one element moves easily. So a species' gain of Bader electrons overstates what the hole draws from the slab, most of all where its atom is bonded to the surface. A bond here is a distance within about 0.4 Å of the sum of two covalent radii.", "scale": "The calculation gives only differences, so each functional is made to match one measured line of each element, which no shift depends on: B 1s at 199.98 eV in BCl3 gas (as given by Beach, 1985); Cl 2p3/2 at 207.39 eV in HCl gas (as given by Beach, 1985); Cu 2p3/2 at 932.7 eV from the Fermi level in copper (as given by the X-Ray Data Booklet).", "known_errors": "Our lab check was on faces of metals, clean and with atoms or small molecules. r²SCAN missed 19 measured shifts of the substrate's own top atoms by 0.07 eV on average, or 20% of their mean size (RPBE by 0.06 eV and PBEsol by 0.06 eV), and by 0.1 at most, and had the right sign in 15 of the 15 of 0.2 eV or more. It missed 34 binding energies by 0.20 eV on average, or 0.05% (RPBE by 0.26 eV and PBEsol by 0.27 eV), and by 0.7 at most. In a change of those from one species or surface to another it missed by 0.29 eV, or 23% of the changes' mean size. That met our own marks. It had no case like this one, with such a species on this sort of substrate, so these values' errors may be larger. On the molecules by which we chose the PAW files, r²SCAN's shifts differed on average from those of all-electron PySCF, whose whole core relaxes, by 0.10 eV for B (3%; 5 molecules; 0.12 eV in the final-state part alone), 0.09 eV for Cl (3%; 7 molecules; 0.03 eV in the final-state part alone) and 0.09 eV for Cu (16%; 3 molecules; 0.10 eV in the final-state part alone). In tests on Al, Cu or Ru, a line moved by 0.02 eV on average and 0.07 at most with the holes twice as far apart, at the same coverage (6 holes, in PBEsol); by 0.01 eV on average and 0.02 at most with a finer k-mesh (6 holes, in PBEsol); by 0.04 eV on average and 0.14 at most with a cutoff of 600 eV and exact projectors (6 holes, in r²SCAN). At the top of a tall species the holes' distance moved one by 0.11 eV. No thicker slab of a metal was tested. No shift of a surface species from a free molecule was checked against measurements, and such a one also has the error of the face's vacuum level. The lines are for this coverage, and include the field of the species in the other cells. In three PBEsol tests outside metals, a quarter of the coverage moved a line by 0.14 to 0.37 eV, or 14 to 27% of the species' change to the vacuum level. A line also depends on its structure: bonds 0.02 Å shorter moved one molecule's Hf 4f by 0.22 eV.", "substrate": {"about": "Its own lines are of a hole in a supercell of 64 atoms of the bulk crystal, at the slab's calculated lattice. The scales' crystals have lattices of their own, so even a pure metal's line can differ a little from the one that sets its scale.", "binding_energy_eV": {"Cu 2p3/2": {"r²SCAN": 932.8, "RPBE": 932.81, "PBEsol": 932.81}}, "clean_face's_work_function_eV": {"r²SCAN": 4.85, "RPBE": 4.61, "PBEsol": 4.92}, "work_function_with_the_species_in_r²SCAN_eV": 4.87}, "lines": [{"line": "B 1s", "atom": "B1", "which_is": "B in BCl3, bonded to 3 Cl, and to 3 Cu of the surface", "atoms_like_it_with_itself": 1, "bond_lengths_ang": {"Cl": [1.87, 1.87, 1.87], "surface Cu": [2.31, 2.31, 2.32]}, "height_over_the_clean_face's_outermost_heavy_atom_ang": 1.9, "binding_energy_eV": {"r²SCAN": 191.44, "RPBE": 191.74, "PBEsol": 191.71}, "shifts": [{"from": "free BCl3's B bonded to 3 Cl", "eV": {"r²SCAN": -3.69, "RPBE": -3.63, "PBEsol": -3.34}, "initial-state_part_in_r²SCAN_eV": -0.2, "final-state_part_in_r²SCAN_eV": -3.49}], "in_r²SCAN": {"bader_charge_without_and_with_the_hole_e": [1.38, 0.16], "species'_gain_of_bader_electrons_with_the_hole": 0.94, "correction_for_the_hole's_images_already_included_eV": -0.01}}, {"line": "Cl 2p3/2", "atom": "Cl2", "which_is": "Cl in BCl3, bonded to B, and to Cu of the surface", "atoms_like_it_with_itself": 3, "bond_lengths_ang": {"B": [1.87], "surface Cu": [2.45]}, "height_over_the_clean_face's_outermost_heavy_atom_ang": 2.5, "binding_energy_eV": {"r²SCAN": 199.15, "RPBE": 199.18, "PBEsol": 199.16}, "shifts": [{"from": "free BCl3's Cl bonded to B", "eV": {"r²SCAN": -2.88, "RPBE": -2.99, "PBEsol": -2.78}, "initial-state_part_in_r²SCAN_eV": 0.13, "final-state_part_in_r²SCAN_eV": -3.01}], "in_r²SCAN": {"bader_charge_without_and_with_the_hole_e": [-0.66, -0.06], "species'_gain_of_bader_electrons_with_the_hole": 0.59, "correction_for_the_hole's_images_already_included_eV": -0.03}}, {"line": "Cu 2p3/2", "atom": "Cu3", "which_is": "surface Cu bonded to 9 Cu, and to B and Cl of the species", "atoms_like_it_with_itself": 3, "bond_lengths_ang": {"Cu": "2.51 to 2.56", "species B": [2.32], "species Cl": [2.46]}, "height_over_the_clean_face's_outermost_heavy_atom_ang": 0.1, "binding_energy_eV": {"r²SCAN": 932.79, "RPBE": 932.79, "PBEsol": 932.8}, "shifts": [{"from": "the substrate's own line", "eV": {"r²SCAN": -0.01, "RPBE": -0.02, "PBEsol": -0.01}, "initial-state_part_in_r²SCAN_eV": 0.03, "final-state_part_in_r²SCAN_eV": -0.04}], "in_r²SCAN": {"bader_charge_without_and_with_the_hole_e": [0.11, 0.62], "correction_for_the_hole's_images_already_included_eV": 0.0}}], "agreement_of_the_functionals": {"shifts_whose_sign_they_agree_on": 2, "shifts_whose_sign_they_disagree_on": 0, "other_shifts_within_0.1_eV_of_zero_in_one_or_more": 1, "their_mean_span": "0.19 eV, or 9% of the shifts' mean size"}, "clean_face's_top_atoms'_binding_energies_in_r²SCAN_eV": ["Cu bonded to 9 Cu, 0.0 Å deep: 932.48", "Cu bonded to 12 Cu, 2.0 Å deep: 932.77"], "structure": {"about": "In Å, with z along the outward normal. The atoms with lines are numbered, and the rest of the species and the slab's nearest atoms follow.", "cell_ang": [[10.07, 0.0, 0.0], [-5.035, 8.721, 0.0], [0.0, 0.0, 19.0]], "atoms": ["B1 0.00 0.00 0.00", "Cl2 -1.52 -0.88 0.63", "Cu3 1.26 -0.73 -1.81", "Cl 0.01 1.76 0.63", "Cl 1.52 -0.88 0.63", "Cu 0.01 1.45 -1.80", "Cu -1.25 -0.73 -1.80", "Cu 0.02 -0.01 -3.87", "Cu 2.53 -2.93 -1.92", "Cu 3.80 -0.73 -1.92", "Cu 1.28 -2.18 -3.92", "Cu 2.52 -0.02 -3.92", "Cu 2.56 1.47 -1.93", "Cu 0.01 -2.95 -1.93", "Cu 3.78 -5.08 -1.92", "Cu 1.27 3.64 -1.92", "Cu 6.29 -0.73 -1.92", "Cu -2.52 -2.92 -1.92", "Cu 2.49 -7.25 -1.93", "Cu 1.27 2.16 -3.92", "Cu -1.24 -2.18 -3.92"]}, "run_times": ["the ground state of a slab in VASP, in PBEsol and then RPBE and then r²SCAN (68 atoms): 2,579 s on 16 vCPUs (AMD EPYC).", "a core hole of a slab in VASP, in PBEsol and then RPBE and then r²SCAN, 3 runs (68 atoms): 1,243 to 1,540 s each on 16 vCPUs (AMD EPYC)."]}